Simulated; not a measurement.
{"formula": "La3O3S", "space_group": "R-3", "property": "relaxed structure and formation energy", "method": {"name": "r²SCAN", "program": "dft", "known_error": "On oxides and halides in our tests, it missed measured formation enthalpies by 0.07 eV per atom and volumes by 1% on average. Its competing phases and elements may have used any of our builds. Put on one zero, their energies agreed within 0.13 meV per atom in nine of ten, but about one magnetic run in fifty ended in another state."}, "notes": ["A learned potential took the relaxation's first steps, and DFT finished it. No distortion of lower symmetry was looked for, except any that an order of spins or orbitals brings, so the crystal may be unstable against one.", "The hull is built from a list of measured and predicted phases of these elements, in the same method. Most of those were relaxed by a learned potential and then loosely by DFT, which in a few left the potential's cell as it was.", "The formation energy is relative to double hcp La, O₂ molecules and orthorhombic S₈.", "Our list of phases has no other structure of this formula, so none was compared."], "caution": "Some of these results are doubtful; see the notes after them.", "structure": {"cell": {"a": 7.016, "c": 20.788}, "sites": [["La", "18f", 0.0003, 0.3334, 0.26], ["O", "18f", 0.0007, 0.6684, 0.6235], ["S", "6c", 0, 0, 0.1667]], "relaxed_in": "r²SCAN", "before_relaxation": {"source": "a calculated one from the Alexandria database", "space_group": "R-3", "cell": {"a": 7.025, "c": 20.781}, "sites": [["La", "18f", 0.0001, 0.333, 0.2598], ["O", "18f", 0.0009, 0.6689, 0.6232], ["S", "6c", 0, 0, 0.1667]]}}, "values": {"formation_energy_eV_per_atom": -3.329, "energy_above_hull_meV_per_atom": 20, "cohesive_energy_eV_per_atom": 6.65, "band_gap_eV": 0.41, "gap_is_direct": false, "least_direct_gap_eV": 0.55, "density_g_per_cm3": 5.58, "volume_Å3_per_atom": 21.1, "magnetic_order": "none", "dimensions_of_bonding": 3, "is_polar": false, "nearest_neighbours_Å": {"La–O": 2.41, "La–S": 3.04}, "neighbours": {"La": "4 O (1 at 2.41, 2 at 2.42 and 1 at 2.43 Å) and 2 S at 3.04 Å [distorted LaO₄S₂ trigonal prism]", "O": "4 La (1 at 2.41, 2 at 2.42 and 1 at 2.43 Å)", "S": "6 La at 3.04 Å"}, "shortest_distances_of_other_pairs_Å": {"La–La": 3.84}, "lowest_mixture_of_other_formulas": [{"formula": "La2O2S", "space_group": "P-3m1", "share_of_atoms": 0.714, "formation_energy_eV_per_atom": -3.46, "structure_is_from": "the Materials Project"}, {"formula": "La2O3", "space_group": "P-3m1", "share_of_atoms": 0.238, "formation_energy_eV_per_atom": -3.683, "structure_is_from": "the Materials Project"}, {"formula": "La", "share_of_atoms": 0.048}], "energy_above_that_mixture_meV_per_atom": 20}, "notes_on_the_results": {"notes": ["With a gap as narrow as this crystal's, r²SCAN can put the wrong valley lowest, as it does in Ge.", "Through its 4 O and 2 S, La shares edges with 8 La, and corners with 6 La (La–O/S–La 96 to 180°).", "The relaxed crystal is itself among the listed phases, one from Alexandria.", "No moments survive from a start with parallel spins.", "The band gap is indirect, from a point near k = (0.33, −0.03, 1.44) to the zone-boundary point k = (0, 0, 1.5). The least direct gap lies at the zone-boundary point k = (0, 0, 1.5). Here k is in the reciprocal axes of the conventional cell.", "In r²SCAN, a gap as narrow as this crystal's is often half the real one, or less."]}, "run_times": {"relaxation_and_ground_state": ["The learned potential PET-MAD, first guess at the structure, which DFT may not use (14 atoms): 10 s on 4 vCPUs (Intel Xeon).", "r²SCAN single point, 2 runs (14 atoms): 16 s (50 k-points, spin-polarised) and 16 s (162 k-points) on 4 vCPUs (AMD EPYC).", "r²SCAN single point (14 atoms, 200 k-points): 8 s on 16 vCPUs (AMD EPYC).", "r²SCAN relaxation (14 atoms, 81 k-points, 5 steps): 10 s on 16 vCPUs (AMD EPYC).", "r²SCAN single point with band energies, 2 runs (14 atoms, 98 k-points): 11 s (bands at 89 k-points) and 12 s (bands at 42 k-points) on 16 vCPUs (AMD EPYC).", "Together these used 14 vCPU-minutes."]}}